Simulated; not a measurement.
{"material": "amorphous SiO₂/largely crystalline HfO₂ with an oxide layer of 50% Li and 50% Lu", "family": "dipole layers between amorphous silica and largely crystalline hafnia", "design": {"dopant": "Li", "codopant": "Lu", "share": 50}, "added_cations_1e14_per_cm2": {"Li": 3.63, "Lu": 3.63}, "method": "Learned potentials made this structure. NEP89 quenched the two films, and PET-MAD relaxed them, and then, with every mass set to 25 u, melted the middle of the stack at 5000 K, held it at 3200 K for 4.5 ps, cooled it to 1400 K in 9 ps and then to 100 K, and relaxed it. r²SCAN at 500 eV (PAW, Γ point, dipole correction) then relaxed it for up to 12 steps, towards 0.12 eV/Å. Atoms tagged 0 stayed where the potentials put them, and those tagged 2 moved as one body. The undoped stacks' and crystalline oxides' values were calculated beforehand in the DFT code, with the same PAW files. A threshold shift is the vacuum step of a blank, which is the same stack with a layer of HfO₂, less this stack's.", "check_against_measurements": "This method missed its check: for six elements, differences between mean shifts were 0.32 V off, where 0.25 was allowed and predicting no change gives 0.44. That supports a large change's direction, and not its size. The other quantities are unchecked. No measured shift was compared for Li. No measured shift was compared for Lu.", "limits": "There is no silicon channel, gate metal or fixed charge, and the layer was put at the interface by hand. The potentials have no explicit long-range electrostatics. PET-MAD's energies favour large dipoles more than r²SCAN's do, so it probably exaggerates differences between layers. The slab's free faces can set its gap. The melt's height is fixed by an assumed volume for each oxide, which the added thickness mostly repeats.", "note": "This is one small glass. Its step scatters from glass to glass by 0.6 to 1.2 V, depending on the layer, so only the mean of many is a prediction. A state's shares are as the DFT code divides it among the atoms, and another division would give other shares.", "zero_of_the_shifts": "The blank only adds HfO₂ to HfO₂, which should shift nothing, yet its vacuum step lies 0.26 ± 0.05 V from that of the stack with no layer, for an unknown cause. So the zero of these shifts is unsure by about that much, and those from the blank were mostly more negative than the measured ones.", "threshold_shift_of_all_cells_V": {"mean": -0.632, "standard_error": 0.084, "cells": 128, "mean_from_the_stack_with_no_layer": -0.367}, "r2SCAN": {"vacuum_step_hafnia_less_silica_eV": -0.926, "slab_gap_eV": 4.404, "highest_filled_state_shares": {"O": 0.93, "Si": 0.01, "Hf": 0.03, "Lu": 0.03, "Li": 0.0}, "lowest_empty_state_shares": {"O": 0.39, "Si": 0.0, "Hf": 0.61, "Lu": 0.0, "Li": 0.0}, "threshold_shift_V": -0.719, "largest_force_left_eV_per_angstrom": 0.116, "dopants": {"Li": {"effective_coordination_number": 3.65, "oxygen_bond_angstrom": 1.984, "share_of_its_oxygens_on_Si": 0.56, "share_of_its_oxygens_on_Hf": 0.5}, "Lu": {"effective_coordination_number": 5.14, "oxygen_bond_angstrom": 2.199, "share_of_its_oxygens_on_Si": 0.42, "share_of_its_oxygens_on_Hf": 0.68}}, "Si_O_Si_bridges": 43, "oxygens_on_one_Si": 10, "O_O_bonds": 0}, "structure_from_the_learned_potentials": {"cell_angstrom": [10.5, 10.5, 28.0], "elements": "O O O O O O Si Si Si O O O Si O Si Si Si Si O O O O O Si O O O Si O O Si O O O Si O O O Si O O Si O O O O O Si Si O Si O O O O O Si O O Si O Si O Si Si Si O O Si O O O O Hf Hf O Hf Hf O O Hf O O O Hf O O O O O O O Hf O Hf O O O O O Hf Hf O O O Hf Hf Hf O Hf O Hf O O O Hf O Hf O O O O O Hf O O O O O Hf O O Hf O Hf O O O Hf O O Hf Hf O O O O Lu Li O O Lu O Li O Li O Lu Lu Li", "tags": "1100110000001101000110000111010110110110110000010000101110000101010101111222211212222121212221212122212221121111211212122121111222121111111122121111111111111111", "positions_angstrom": [[2.346, 5.592, 12.556], [4.033, 7.161, 10.923], [2.245, 6.961, 5.86], [9.739, 0.756, 5.073], [3.59, 0.457, 12.693], [7.323, 10.042, 9.797], [4.377, 3.445, 6.641], [8.325, 4.834, 6.422], [2.793, 5.748, 6.788], [3.972, 4.904, 6.009], [1.731, 2.239, 8.711], [9.006, 8.667, 5.401], [9.592, 4.314, 14.524], [1.346, 9.605, 12.345], [6.05, 4.673, 8.649], [8.038, 9.538, 11.187], [5.438, 9.182, 6.477], [8.047, 7.608, 6.198], [8.058, 1.578, 6.844], [3.256, 2.212, 10.738], [5.656, 6.205, 9.032], [2.16, 9.079, 7.61], [0.265, 2.458, 6.65], [9.608, 6.411, 8.432], [4.755, 3.789, 8.202], [6.606, 3.958, 9.965], [6.627, 1.96, 13.91], [0.428, 10.267, 11.165], [3.973, 8.956, 5.802], [8.725, 8.076, 11.018], [6.451, 1.424, 6.722], [0.46, 4.154, 13.661], [4.925, 5.16, 12.705], [10.213, 9.863, 7.28], [0.901, 4.892, 12.269], [1.1, 3.849, 11.01], [1.187, 9.284, 5.203], [3.636, 4.946, 10.29], [4.293, 1.137, 11.422], [9.506, 5.06, 7.534], [9.177, 5.875, 9.877], [3.748, 5.7, 11.762], [5.422, 9.258, 8.121], [1.712, 4.614, 7.26], [3.032, 2.526, 6.528], [6.487, 8.022, 6.071], [5.645, 2.652, 6.01], [4.124, 6.32, 9.487], [9.346, 2.083, 5.984], [3.34, 6.514, 8.101], [2.411, 8.58, 6.075], [6.914, 4.845, 7.268], [8.559, 0.608, 15.578], [8.411, 7.38, 7.807], [0.622, 9.471, 9.759], [6.942, 9.606, 12.33], [1.713, 2.474, 10.341], [0.404, 7.352, 8.204], [8.251, 6.157, 5.485], [1.647, 2.975, 7.282], [6.047, 0.08, 5.918], [2.674, 9.732, 13.299], [5.942, 1.275, 8.255], [8.892, 6.507, 11.349], [10.173, 9.781, 5.659], [5.871, 10.388, 9.176], [8.738, 3.546, 5.5], [4.691, 0.007, 10.287], [0.667, 8.96, 8.224], [5.57, 2.057, 11.541], [9.364, 10.411, 11.558], [3.88, 4.236, 17.28], [2.433, 9.9, 14.895], [2.023, 4.37, 21.394], [9.02, 4.363, 21.401], [0.271, 0.228, 21.103], [0.276, 6.953, 22.496], [7.298, 8.038, 18.646], [5.492, 9.325, 19.253], [7.274, 5.478, 21.116], [7.334, 2.851, 15.467], [7.274, 0.229, 21.11], [5.526, 5.809, 22.927], [0.256, 2.95, 20.912], [3.772, 1.7, 22.496], [0.179, 9.184, 17.147], [2.021, 0.56, 22.913], [5.304, 10.269, 15.589], [5.52, 2.998, 22.88], [2.038, 9.394, 19.237], [2.031, 8.253, 22.859], [3.79, 8.202, 20.907], [0.267, 1.701, 22.495], [0.326, 4.539, 17.506], [3.781, 6.955, 22.495], [0.539, 1.343, 17.536], [9.027, 8.25, 22.873], [4.463, 6.589, 15.94], [2.027, 5.813, 22.919], [2.015, 3.0, 22.862], [5.526, 9.615, 21.391], [0.364, 8.092, 18.822], [9.023, 0.555, 22.92], [3.776, 0.229, 21.101], [5.531, 8.251, 22.87], [7.164, 2.743, 18.844], [5.382, 0.186, 17.641], [5.526, 4.364, 21.403], [6.146, 4.603, 15.214], [3.906, 2.889, 18.773], [2.044, 3.64, 19.273], [5.544, 5.378, 17.248], [5.518, 0.555, 22.918], [7.311, 6.708, 16.927], [3.824, 9.048, 17.202], [7.27, 1.701, 22.503], [5.539, 1.568, 19.225], [9.022, 9.614, 21.393], [6.546, 1.798, 16.995], [9.029, 5.808, 22.924], [3.78, 2.95, 20.914], [9.205, 6.878, 18.628], [3.778, 5.477, 21.111], [9.196, 0.126, 17.388], [8.845, 1.641, 18.692], [5.554, 4.169, 19.238], [7.314, 4.163, 17.353], [9.014, 2.998, 22.878], [7.268, 2.948, 20.917], [2.025, 9.619, 21.387], [9.074, 9.342, 19.253], [0.273, 5.476, 21.11], [3.692, 7.943, 18.862], [3.568, 1.253, 17.632], [0.158, 2.95, 18.715], [8.962, 4.134, 19.256], [9.319, 3.317, 15.774], [7.289, 9.592, 17.432], [4.444, 8.458, 15.23], [2.018, 6.874, 18.531], [0.27, 8.2, 20.91], [7.279, 6.955, 22.502], [9.0, 5.327, 17.377], [7.28, 8.199, 20.912], [0.856, 1.301, 10.995], [8.268, 4.02, 13.627], [5.41, 6.854, 18.673], [2.027, 10.416, 16.974], [5.09, 2.736, 9.771], [6.246, 8.117, 14.378], [10.31, 6.075, 12.072], [6.601, 3.768, 12.194], [3.679, 8.44, 13.322], [2.112, 5.083, 17.788], [9.303, 5.785, 15.244], [4.348, 5.072, 14.635], [7.627, 6.046, 12.226], [7.275, 6.285, 14.46], [6.995, 10.397, 14.333], [5.42, 8.348, 12.374]]}, "structure_after_r2SCAN": {"cell_angstrom": [10.5, 10.5, 28.0], "elements": "O O O O O O Si Si Si O O O Si O Si Si Si Si O O O O O Si O O O Si O O Si O O O Si O O O Si O O Si O O O O O Si Si O Si O O O O O Si O O Si O Si O Si Si Si O O Si O O O O Hf Hf O Hf Hf O O Hf O O O Hf O O O O O O O Hf O Hf O O O O O Hf Hf O O O Hf Hf Hf O Hf O Hf O O O Hf O Hf O O O O O Hf O O O O O Hf O O Hf O Hf O O O Hf O O Hf Hf O O O O Lu Li O O Lu O Li O Li O Lu Lu Li", "tags": "1100110000001101000110000111010110110110110000010000101110000101010101111222211212222121212221212122212221121111211212122121111222121111111122121111111111111111", "positions_angstrom": [[2.341, 5.626, 12.491], [4.072, 7.151, 10.892], [2.245, 6.961, 5.86], [9.739, 0.756, 5.073], [3.572, 0.42, 12.649], [7.358, 10.032, 9.722], [4.377, 3.445, 6.641], [8.325, 4.834, 6.422], [2.793, 5.748, 6.788], [3.972, 4.904, 6.009], [1.731, 2.239, 8.711], [9.006, 8.667, 5.401], [9.664, 4.189, 14.412], [1.326, 9.576, 12.293], [6.05, 4.673, 8.649], [8.041, 9.495, 11.111], [5.438, 9.182, 6.477], [8.047, 7.608, 6.198], [8.058, 1.578, 6.844], [3.235, 2.181, 10.729], [5.668, 6.208, 9.007], [2.16, 9.079, 7.61], [0.265, 2.458, 6.65], [9.608, 6.411, 8.432], [4.755, 3.789, 8.202], [6.606, 3.956, 9.959], [6.684, 1.813, 13.768], [0.403, 10.275, 11.147], [3.973, 8.956, 5.802], [8.744, 8.038, 10.973], [6.451, 1.424, 6.722], [0.556, 4.08, 13.585], [4.914, 5.113, 12.651], [10.213, 9.863, 7.28], [0.92, 4.886, 12.214], [1.107, 3.868, 10.941], [1.187, 9.284, 5.203], [3.64, 4.937, 10.253], [4.285, 1.108, 11.389], [9.506, 5.06, 7.534], [9.182, 5.838, 9.859], [3.752, 5.692, 11.722], [5.422, 9.258, 8.121], [1.712, 4.614, 7.26], [3.032, 2.526, 6.528], [6.487, 8.022, 6.071], [5.645, 2.652, 6.01], [4.139, 6.312, 9.468], [9.346, 2.083, 5.984], [3.34, 6.514, 8.101], [2.411, 8.58, 6.075], [6.914, 4.845, 7.268], [8.604, 0.52, 15.426], [8.411, 7.38, 7.807], [0.605, 9.489, 9.742], [6.895, 9.532, 12.2], [1.701, 2.465, 10.331], [0.404, 7.352, 8.204], [8.251, 6.157, 5.485], [1.647, 2.975, 7.282], [6.047, 0.08, 5.918], [2.68, 9.661, 13.206], [5.942, 1.275, 8.255], [8.892, 6.468, 11.325], [10.173, 9.781, 5.659], [5.882, 10.387, 9.164], [8.738, 3.546, 5.5], [4.695, -0.022, 10.262], [0.667, 8.96, 8.224], [5.555, 2.036, 11.481], [9.334, 10.388, 11.54], [3.924, 4.058, 17.063], [2.441, 9.753, 14.797], [2.06, 4.172, 21.195], [9.057, 4.166, 21.201], [0.308, 0.03, 20.904], [0.313, 6.755, 22.296], [7.328, 7.883, 18.459], [5.539, 9.144, 19.059], [7.311, 5.281, 20.916], [7.438, 2.67, 15.313], [7.311, 0.032, 20.91], [5.562, 5.612, 22.728], [0.292, 2.752, 20.712], [3.809, 1.502, 22.296], [0.201, 9.006, 16.958], [2.058, 0.362, 22.713], [5.295, 10.146, 15.416], [5.556, 2.8, 22.681], [2.068, 9.214, 19.037], [2.068, 8.055, 22.66], [3.827, 8.004, 20.708], [0.304, 1.504, 22.295], [0.377, 4.405, 17.356], [3.818, 6.757, 22.296], [0.573, 1.175, 17.375], [9.063, 8.053, 22.673], [4.544, 6.434, 15.762], [2.064, 5.616, 22.719], [2.051, 2.802, 22.662], [5.563, 9.417, 21.192], [0.4, 7.906, 18.626], [9.059, 0.357, 22.721], [3.812, 0.032, 20.902], [5.568, 8.054, 22.671], [7.196, 2.567, 18.653], [5.415, 0.029, 17.462], [5.562, 4.166, 21.204], [6.21, 4.429, 15.026], [3.939, 2.716, 18.572], [2.088, 3.466, 19.072], [5.589, 5.19, 17.083], [5.554, 0.357, 22.719], [7.348, 6.545, 16.757], [3.872, 8.883, 17.034], [7.307, 1.503, 22.303], [5.576, 1.391, 19.045], [9.058, 9.416, 21.194], [6.574, 1.642, 16.816], [9.066, 5.61, 22.725], [3.817, 2.753, 20.715], [9.235, 6.718, 18.469], [3.815, 5.279, 20.911], [9.237, -0.036, 17.218], [8.879, 1.479, 18.502], [5.59, 3.995, 19.033], [7.362, 3.998, 17.166], [9.05, 2.8, 22.679], [7.305, 2.75, 20.718], [2.061, 9.421, 21.188], [9.101, 9.178, 19.055], [0.309, 5.278, 20.91], [3.733, 7.752, 18.671], [3.602, 1.089, 17.451], [0.198, 2.788, 18.522], [8.996, 3.958, 19.064], [9.416, 3.173, 15.649], [7.321, 9.414, 17.216], [4.458, 8.318, 15.072], [2.056, 6.705, 18.328], [0.307, 8.003, 20.71], [7.315, 6.757, 22.303], [9.045, 5.16, 17.236], [7.317, 8.002, 20.713], [0.813, 1.315, 10.989], [8.377, 3.858, 13.488], [5.444, 6.672, 18.493], [2.055, 10.238, 16.859], [5.089, 2.736, 9.759], [6.266, 8.022, 14.242], [10.304, 6.049, 12.058], [6.613, 3.709, 12.18], [3.687, 8.372, 13.172], [2.154, 4.915, 17.59], [9.347, 5.649, 15.13], [4.392, 4.894, 14.536], [7.631, 5.997, 12.194], [7.285, 6.197, 14.43], [7.02, 10.245, 14.221], [5.435, 8.238, 12.233]]}, "run_times": ["melt and quench of 2 cells with the learned potential PET-MAD, 64 runs (160 atoms): 1,886 to 5,383 s each on 4 vCPUs (AMD EPYC, Intel Xeon).", "r²SCAN relaxation, 128 runs (160 atoms): 102 to 1,441 s each on 16 vCPUs (AMD EPYC, Intel Xeon).", "HSE06 single point, 4 runs (160 atoms): 375 to 519 s each on 16 vCPUs (AMD EPYC)."]}